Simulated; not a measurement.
{"series": "Ions by the loss of I from RuI(CO)ₙ, in the gas", "what_changes": "the number of CO ligands, n", "about": "These values are gathered from the members' own records, and the series may have further members that aren't given here. A pair of members is compared in the methods that have both. The methods disagree on it if two put it in opposite orders, each by more than any stated margin, and it's otherwise too close to tell if one is within that margin. Signs are counted likewise. A percentage is null where the mean size is within the margin. Agreement between methods doesn't show that they're right.", "quantities": [{"quantity": "the threshold at 0 K of dissociative attachment, with the electron on what is lost, in eV", "methods_and_checks": ["A threshold is the least energy that an electron has to bring for the parts at rest, with no barrier or resonance calculated, and a negative one means that the step gives out energy. Single points in PySCF, in a triple-zeta basis with diffuse functions (quadruple zeta for CCSD(T)), on ωB97X-D3(BJ) structures, with a shared spin–orbit shift and, unless the value is vertical, zero-point energy. A member may never have been made. Each ion has the lowest form that any start reached. Other isomers weren't searched for, and may lie lower. Thresholds of attachment aren't checked against measurements."], "members": [{"member": "e⁻ + RuI → Ru + I⁻", "note": "One determinant may give only part of the spin–orbit lowering of the free Ru, so thresholds that produce it may be too high.", "ωB97M-V": -0.2, "PBE0-D3(BJ)": -0.39, "r²SCAN-D4": -0.35, "B2GP-PLYP-D3(BJ)": -0.3, "CCSD(T)": -0.38}, {"member": "e⁻ + RuI(CO) → Ru(CO) + I⁻", "note": "The methods disagree on the spin of RuI(CO): the doublet is lower in B2GP-PLYP-D3(BJ), by up to 0.02 eV. The relaxed RuI(CO) is taken as the quartet in every method.", "ωB97M-V": -0.54, "PBE0-D3(BJ)": -0.45, "r²SCAN-D4": -0.53, "B2GP-PLYP-D3(BJ)": -0.52, "CCSD(T)": -0.43}, {"member": "e⁻ + RuI(CO)2 → Ru(CO)2 + I⁻", "ωB97M-V": -0.11, "PBE0-D3(BJ)": -0.04, "r²SCAN-D4": -0.05, "B2GP-PLYP-D3(BJ)": -0.24, "CCSD(T)": -0.25}, {"member": "e⁻ + RuI(CO)3 → Ru(CO)3 + I⁻", "ωB97M-V": -0.35, "PBE0-D3(BJ)": -0.4, "r²SCAN-D4": -0.53, "B2GP-PLYP-D3(BJ)": -0.58, "CCSD(T)": -0.53}, {"member": "e⁻ + RuI(CO)4 → Ru(CO)4 + I⁻", "ωB97M-V": -0.98, "PBE0-D3(BJ)": -0.97, "r²SCAN-D4": -1.02, "B2GP-PLYP-D3(BJ)": -1.08}], "agreement": {"margin": 0.05, "all methods": {"on_each_member's_sign": {"agree": 4, "disagree": 0, "too_close_to_tell": 1}, "on_each_pair's_order": {"agree": 7, "disagree": 1, "too_close_to_tell": 2}}, "PBE0-D3(BJ) against ωB97M-V": {"on_each_member's_sign": {"agree": 4, "disagree": 0, "too_close_to_tell": 1}, "on_each_pair's_order": {"agree": 8, "disagree": 0, "too_close_to_tell": 2}, "mean_difference": -0.014, "mean_absolute_difference_as_percent_of_the_mean_size": 18.8, "mean_absolute_difference_in_changes_between_members_as_percent_of_their_mean_size": 32.7}, "r²SCAN-D4 against ωB97M-V": {"on_each_member's_sign": {"agree": 4, "disagree": 0, "too_close_to_tell": 1}, "on_each_pair's_order": {"agree": 9, "disagree": 0, "too_close_to_tell": 1}, "mean_difference": -0.06, "mean_absolute_difference_as_percent_of_the_mean_size": 20.2, "mean_absolute_difference_in_changes_between_members_as_percent_of_their_mean_size": 30.8}, "B2GP-PLYP-D3(BJ) against ωB97M-V": {"on_each_member's_sign": {"agree": 5, "disagree": 0}, "on_each_pair's_order": {"agree": 9, "disagree": 1}, "mean_difference": -0.108, "mean_absolute_difference_as_percent_of_the_mean_size": 26.6, "mean_absolute_difference_in_changes_between_members_as_percent_of_their_mean_size": 25.5}, "CCSD(T) against ωB97M-V": {"on_each_member's_sign": {"agree": 4, "disagree": 0}, "on_each_pair's_order": {"agree": 4, "disagree": 1, "too_close_to_tell": 1}, "mean_difference": -0.0975, "mean_absolute_difference_as_percent_of_the_mean_size": 50.8, "mean_absolute_difference_in_changes_between_members_as_percent_of_their_mean_size": 63.2}}}, {"quantity": "the threshold at 0 K of dissociative ionisation, in eV", "methods_and_checks": ["A threshold is the least energy that an electron has to bring for the parts at rest, with no barrier or resonance calculated, and a negative one means that the step gives out energy. Single points in PySCF, in a triple-zeta basis with diffuse functions (quadruple zeta for CCSD(T)), on ωB97X-D3(BJ) structures, with a shared spin–orbit shift and, unless the value is vertical, zero-point energy. A member may never have been made. Each ion has the lowest form that any start reached. Other isomers weren't searched for, and may lie lower. The check that follows covers only the members that are marked as within it. On 16 measured thresholds of dissociative ionisation (of halomethanes, three hydrides and three carbonyls), ωB97M-V is off by a mean of 0.25 eV (2.1%), which passes the limit of 3% that was set beforehand, as do its trends."], "members": [{"member": "e⁻ + RuI → Ru⁺ + I + 2 e⁻", "note": "The spin–orbit shift, which is only rough for a transition metal's ions, is 0.42 eV for this value. One determinant may give only part of the spin–orbit lowering of the free Ru⁺, so thresholds that produce it may be too high.", "ωB97M-V": 9.6, "PBE0-D3(BJ)": 9.89, "r²SCAN-D4": 10.17, "B2GP-PLYP-D3(BJ)": 9.77, "CCSD(T)": 9.77}, {"member": "e⁻ + RuI(CO) → Ru(CO)⁺ + I + 2 e⁻", "note": "The methods disagree on the spin of RuI(CO): the doublet is lower in B2GP-PLYP-D3(BJ), by up to 0.02 eV. The relaxed RuI(CO) is taken as the quartet in every method.", "ωB97M-V": 9.78, "PBE0-D3(BJ)": 10.1, "r²SCAN-D4": 10.27, "B2GP-PLYP-D3(BJ)": 10.08, "CCSD(T)": 10.04}, {"member": "e⁻ + RuI(CO)2 → Ru(CO)2⁺ + I + 2 e⁻", "ωB97M-V": 10.02, "PBE0-D3(BJ)": 10.37, "r²SCAN-D4": 10.55, "B2GP-PLYP-D3(BJ)": 10.49, "CCSD(T)": 10.32}, {"member": "e⁻ + RuI(CO)3 → Ru(CO)3⁺ + I + 2 e⁻", "ωB97M-V": 9.74, "PBE0-D3(BJ)": 10.04, "r²SCAN-D4": 10.16, "B2GP-PLYP-D3(BJ)": 10.13, "CCSD(T)": 9.94}, {"member": "e⁻ + RuI(CO)4 → Ru(CO)4⁺ + I + 2 e⁻", "note": "ωB97M-V lies 0.39 eV outside the other functionals' range for this value, so the main value is unsure. In smaller compounds of transition metals where it did so, CCSD(T) usually lay towards the others.", "ωB97M-V": 9.08, "PBE0-D3(BJ)": 9.48, "r²SCAN-D4": 9.7, "B2GP-PLYP-D3(BJ)": 9.62}], "agreement": {"margin": 0.05, "all methods": {"on_each_member's_sign": {"agree": 5, "disagree": 0}, "on_each_pair's_order": {"agree": 8, "disagree": 0, "too_close_to_tell": 2}}, "PBE0-D3(BJ) against ωB97M-V": {"on_each_member's_sign": {"agree": 5, "disagree": 0}, "on_each_pair's_order": {"agree": 9, "disagree": 0, "too_close_to_tell": 1}, "mean_difference": 0.332, "mean_absolute_difference_as_percent_of_the_mean_size": 3.4, "mean_absolute_difference_in_changes_between_members_as_percent_of_their_mean_size": 13.1}, "r²SCAN-D4 against ωB97M-V": {"on_each_member's_sign": {"agree": 5, "disagree": 0}, "on_each_pair's_order": {"agree": 8, "disagree": 0, "too_close_to_tell": 2}, "mean_difference": 0.526, "mean_absolute_difference_as_percent_of_the_mean_size": 5.5, "mean_absolute_difference_in_changes_between_members_as_percent_of_their_mean_size": 23.3}, "B2GP-PLYP-D3(BJ) against ωB97M-V": {"on_each_member's_sign": {"agree": 5, "disagree": 0}, "on_each_pair's_order": {"agree": 9, "disagree": 0, "too_close_to_tell": 1}, "mean_difference": 0.374, "mean_absolute_difference_as_percent_of_the_mean_size": 3.9, "mean_absolute_difference_in_changes_between_members_as_percent_of_their_mean_size": 44.2}, "CCSD(T) against ωB97M-V": {"on_each_member's_sign": {"agree": 4, "disagree": 0}, "on_each_pair's_order": {"agree": 5, "disagree": 0, "too_close_to_tell": 1}, "mean_difference": 0.232, "mean_absolute_difference_as_percent_of_the_mean_size": 2.4, "mean_absolute_difference_in_changes_between_members_as_percent_of_their_mean_size": 34.6}}}, {"quantity": "the threshold at 0 K of dissociative attachment, with the electron on what remains, in eV", "methods_and_checks": ["A threshold is the least energy that an electron has to bring for the parts at rest, with no barrier or resonance calculated, and a negative one means that the step gives out energy. Single points in PySCF, in a triple-zeta basis with diffuse functions (quadruple zeta for CCSD(T)), on ωB97X-D3(BJ) structures, with a shared spin–orbit shift and, unless the value is vertical, zero-point energy. A member may never have been made. Each ion has the lowest form that any start reached. Other isomers weren't searched for, and may lie lower. Thresholds of attachment aren't checked against measurements."], "members": [{"member": "e⁻ + RuI → Ru⁻ + I", "note": "The spin–orbit shift, which is only rough for a transition metal's ions, is 0.28 eV for this value. One determinant may give only part of the spin–orbit lowering of the free Ru⁻, so thresholds that produce it may be too high.", "ωB97M-V": 1.77, "PBE0-D3(BJ)": 1.8, "r²SCAN-D4": 1.82, "B2GP-PLYP-D3(BJ)": 1.76, "CCSD(T)": 1.53}, {"member": "e⁻ + RuI(CO) → Ru(CO)⁻ + I", "note": "The methods disagree on the spin of RuI(CO): the doublet is lower in B2GP-PLYP-D3(BJ), by up to 0.02 eV. The relaxed RuI(CO) is taken as the quartet in every method. The spin–orbit shift, which is only rough for a transition metal's ions, is 0.31 eV for this value. Its own record has more doubts.", "ωB97M-V": 1.47, "PBE0-D3(BJ)": 1.48, "r²SCAN-D4": 1.28, "B2GP-PLYP-D3(BJ)": 1.32, "CCSD(T)": 1.17}, {"member": "e⁻ + RuI(CO)2 → Ru(CO)2⁻ + I", "ωB97M-V": 1.63, "PBE0-D3(BJ)": 1.56, "r²SCAN-D4": 1.45, "B2GP-PLYP-D3(BJ)": 1.3, "CCSD(T)": 1.36}, {"member": "e⁻ + RuI(CO)3 → Ru(CO)3⁻ + I", "note": "ωB97M-V is 0.38 eV from CCSD(T) for this value, so the main value is unsure.", "ωB97M-V": 1.0, "PBE0-D3(BJ)": 0.76, "r²SCAN-D4": 0.48, "B2GP-PLYP-D3(BJ)": 0.35, "CCSD(T)": 0.62}, {"member": "e⁻ + RuI(CO)4 → Ru(CO)4⁻ + I", "ωB97M-V": 0.25, "PBE0-D3(BJ)": 0.08, "r²SCAN-D4": -0.14, "B2GP-PLYP-D3(BJ)": -0.13}], "agreement": {"margin": 0.05, "all methods": {"on_each_member's_sign": {"agree": 4, "disagree": 1}, "on_each_pair's_order": {"agree": 9, "disagree": 0, "too_close_to_tell": 1}}, "PBE0-D3(BJ) against ωB97M-V": {"on_each_member's_sign": {"agree": 5, "disagree": 0}, "on_each_pair's_order": {"agree": 10, "disagree": 0}, "mean_difference": -0.088, "mean_absolute_difference_as_percent_of_the_mean_size": 8.5, "mean_absolute_difference_in_changes_between_members_as_percent_of_their_mean_size": 19.6}, "r²SCAN-D4 against ωB97M-V": {"on_each_member's_sign": {"agree": 4, "disagree": 1}, "on_each_pair's_order": {"agree": 10, "disagree": 0}, "mean_difference": -0.246, "mean_absolute_difference_as_percent_of_the_mean_size": 21.7, "mean_absolute_difference_in_changes_between_members_as_percent_of_their_mean_size": 36.8}, "B2GP-PLYP-D3(BJ) against ωB97M-V": {"on_each_member's_sign": {"agree": 4, "disagree": 1}, "on_each_pair's_order": {"agree": 9, "disagree": 0, "too_close_to_tell": 1}, "mean_difference": -0.304, "mean_absolute_difference_as_percent_of_the_mean_size": 24.8, "mean_absolute_difference_in_changes_between_members_as_percent_of_their_mean_size": 41.1}, "CCSD(T) against ωB97M-V": {"on_each_member's_sign": {"agree": 4, "disagree": 0}, "on_each_pair's_order": {"agree": 6, "disagree": 0}, "mean_difference": -0.297, "mean_absolute_difference_as_percent_of_the_mean_size": 20.3, "mean_absolute_difference_in_changes_between_members_as_percent_of_their_mean_size": 18.2}}}]}